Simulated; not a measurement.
{"molecule": "MnF", "what": "How manganese monofluoride ionises, takes up an electron and breaks into ions, in the gas", "formula": "FMn", "about": "Each species is calculated as one molecule in vacuum, in its lowest form found. Molecules are chosen to fill series, and some have never been made.", "series": ["The ions of MF, in the gas", "The ions of MnX, in the gas", "The ions of MnOₙF, in the gas", "The ions of MnFₙ, in the gas", "Ions by the loss of F from MF, in the gas", "Ions by the loss of X from MnX, in the gas", "Ions by the loss of F from MnOₙF, in the gas", "Ions by the loss of F from MnFₙ, in the gas"], "method": {"program": "PySCF 2.15.1, with density fitting. Our own code converges most of its orbitals, by direct minimisation, moves the atoms, and does some of its sums in a faster order.", "structures": "Relaxed in ωB97X-D3(BJ) and def2-TZVP (def2-SVP on C and H past 12 atoms), with core potentials beyond Kr, and with diffuse s and p functions for an anion. Differences of its forces gave the harmonic vibrations. Hirshfeld's charges and spins rest on spherical, spin-restricted Hartree–Fock atoms in their ground configurations, with fractional fillings.", "search": "A neutral's shapes, conformers and spins were searched with the learned potential OrbMol-v2, and then with DFT. Each ion was relaxed in its likely spins, first in def2-SVP, from the neutral's structure, from forms that the potential proposed and, with up to 8 atoms, from stretched and bent ones. It's the lowest form that any start reached, even if its bonds changed. Other isomers weren't searched for, and may lie lower.", "energies": "Differences of single points on those structures, with all electrons and scalar relativity (X2C), in x2c-TZVPPall with diffuse s, p and d functions (on H, x2c-TZVPall with a diffuse s). Each electronic state is the lowest found in ωB97X-D3(BJ), and the other methods start from it. Open shells are unrestricted, and so is a singlet where that was found to lower it. The main method is ωB97M-V, whose VV10 term is added after convergence, and B2GP-PLYP is a double hybrid. Each species has the spin that is lowest in ωB97M-V, unless all three other functionals put another lower. PBE0, and r²SCAN more so, tend to spread a hole or an extra electron too widely, which makes such ions too stable. An anion counts only if it holds its electron, in ωB97M-V and at its own structure, since the energy of one that doesn't depends on the basis.", "CCSD(T)": "On BHandHLYP's determinant of the same state, in x2c-QZVPPall with diffuse s to f functions (on H, x2c-TZVPPall with diffuse s and p). The empty orbitals are cut to the natural ones with fillings over about 10⁻⁴, and MP2 adds the rest. The valence is correlated, with the outer core of groups 1 to 12 and the filled d shell of groups 13 and 14. It isn't extrapolated to a complete basis.", "shared_terms": "Every method's value includes the same spin–orbit shift, from two-component X2C with Boettger's screening, in a split-valence basis, with 30% exact and 70% non-collinear Slater exchange, whose spin part is scaled where a transition metal's spin would otherwise change. In tests that scaling itself lowered a state by up to 0.14 eV (2% of an ionisation energy), and which states had it isn't recorded. The shift can also miss much of a degenerate level's lowering, which matters most in small radicals of heavy metals. Adiabatic values and thresholds are for 0 K, with the same unscaled zero-point energies. Vertical ones have none. An affinity is positive where the anion lies below the neutral.", "neutrals_whose_search_was_refined_in_PBE0-D3(BJ)_in_dft": ["MnF"]}, "checks_against_measurements": ["On 24 measured vertical ionisation energies of transition metals' compounds (d⁰ and d¹⁰ halides and oxides, metallocenes and two carbonyls), ωB97M-V is off by a mean of 0.22 eV (2.3%), which passes the limit of 5% that was set beforehand, as do its trends. It had no case like this one, so this counts as unchecked.", "On 23 measured adiabatic ionisation energies of transition metals' compounds (small oxides, carbonyls, Cp compounds and three monofluorides), ωB97M-V is off by a mean of 0.22 eV (2.9%), which passes the limit of 5% that was set beforehand, as do its trends. It had no case like this one, so this counts as unchecked.", "On 36 measured adiabatic electron affinities of transition metals' compounds (mostly oxides and carbonyls, with only two halides), ωB97M-V is off by a mean of 0.20 eV (9.8%), which passes the limit of 12% that was set beforehand, as do its trends. It had no case like this one, so this counts as unchecked.", "On 14 measured vertical detachment energies (two thirds of them of metal halides' closed-shell anions), ωB97M-V is off by a mean of 0.13 eV (2.7%), but that is too few to judge. It gave no value for 1 more. Its mean signed error is -2.0%, and its largest is 0.22 eV. Its differences between related molecules are 17% off, and 5 of the 5 that are clearly not zero have the right sign. The other methods' mean errors are PBE0-D3(BJ) 11.1% on 14, r²SCAN-D4 15.0% on 14, B2GP-PLYP-D3(BJ) 5.4% on 14, CCSD(T) 1.2% on 14.", "On 16 measured thresholds of dissociative ionisation (of halomethanes, three hydrides and three carbonyls), ωB97M-V is off by a mean of 0.25 eV (2.1%), which passes the limit of 3% that was set beforehand, as do its trends. It had no case like this one, so this counts as unchecked.", "Vertical affinities and the other thresholds have no check of their own."], "check_of_the_search": "120 of these molecules, of up to 25 atoms, were drawn at random and calculated again from other starts, with twice the search. Of 63 main-group ones, 59 kept their ionisation energies and adiabatic affinity within 0.05 eV (about 0.5% of an ionisation energy), and in 1 a value changed by over 0.2 eV or only one search found the ion. Of 57 with a transition metal, 54 kept their ionisation energies and adiabatic affinity within 0.05 eV (about 0.5% of an ionisation energy), and in none a value changed by over 0.2 eV or only one search found the ion.", "check_in_a_second_code": "Psi4 1.11 repeated ωB97M-V's single points for 56 small molecules drawn at random, from its own first guess and with no search for the electronic state. Of 99 adiabatic ionisation energies and affinities, 88 agree within 0.02 eV (about 0.2% of an ionisation energy, or 1% of an affinity), and 9 differ by over 0.1 eV. In 8 of those Psi4's total energies are the higher, as they would be if it stopped in a higher state. The median difference is 0.3 meV. ", "ionisation": {"vertical_ionisation_energy": {"eV": {"ωB97M-V": 8.04, "PBE0-D3(BJ)": 8.19, "r²SCAN-D4": 8.28, "B2GP-PLYP-D3(BJ)": 8.1, "CCSD(T)": 8.16}, "agreement": "They agree on its sign, and span 0.24 eV (3% of ωB97M-V's).", "of_which_eV": {"spin–orbit": 0.0}}, "adiabatic_ionisation_energy": {"eV": {"ωB97M-V": 7.92, "PBE0-D3(BJ)": 8.06, "r²SCAN-D4": 8.13, "B2GP-PLYP-D3(BJ)": 8.0, "CCSD(T)": 8.05}, "agreement": "They agree on its sign, and span 0.21 eV (3% of ωB97M-V's).", "of_which_eV": {"zero-point": 0.01, "spin–orbit": 0.0}}, "the_ion's_relaxation_from_the_neutral's_structure_in_ωB97M-V_eV": -0.12, "the_orbital_that_is_emptied_in_ωB97M-V": {"percent_on": {"Mn 4s": 76, "F 2p": 6, "beyond the free atoms' filled and partly filled shells": 14}, "rms_radius_Å": 1.7, "without_that_electron_it_is_a": "sextet"}}, "attachment": {"vertical_electron_affinity": {"eV": {"ωB97M-V": 1.3, "PBE0-D3(BJ)": 1.0, "r²SCAN-D4": 0.93, "B2GP-PLYP-D3(BJ)": 1.12, "CCSD(T)": 1.19}, "agreement": "They agree on its sign, and span 0.37 eV (28% of ωB97M-V's).", "of_which_eV": {"spin–orbit": 0.0}}, "adiabatic_electron_affinity": {"eV": {"ωB97M-V": 1.33, "PBE0-D3(BJ)": 1.03, "r²SCAN-D4": 0.94, "B2GP-PLYP-D3(BJ)": 1.17, "CCSD(T)": 1.22}, "agreement": "They agree on its sign, and span 0.39 eV (29% of ωB97M-V's).", "of_which_eV": {"zero-point": 0.01, "spin–orbit": 0.0}}, "anion's_vertical_detachment_energy": {"eV": {"ωB97M-V": 1.37, "PBE0-D3(BJ)": 1.07, "r²SCAN-D4": 0.99, "B2GP-PLYP-D3(BJ)": 1.2, "CCSD(T)": 1.27}, "agreement": "They agree on its sign, and span 0.38 eV (28% of ωB97M-V's).", "of_which_eV": {"spin–orbit": 0.0}}, "the_ion's_relaxation_from_the_neutral's_structure_in_ωB97M-V_eV": -0.03, "the_extra_electron's_orbital_in_the_relaxed_anion_in_ωB97M-V": {"percent_on": {"Mn 4s": 82, "Mn 3d": 6, "beyond the free atoms' filled and partly filled shells": 10}, "rms_radius_Å": 2.3, "without_that_electron_it_is_a": "septet"}}, "breaking": {"a_threshold_is": "The least energy that an electron has to bring, for two parts at rest in their lowest forms. An ion can appear later than that, since no barrier or rate of breaking is calculated, and attachment happens only at the molecule's resonances, which aren't calculated either. A negative threshold means that the step gives out energy. To break a bond into neutrals or an ion pair, an electron usually has to excite the molecule first, which can take several eV more than the energy given. Only the breaks that are listed were calculated, and another, such as one within a ligand or the loss of H2 or HX, may need less.", "breaks": [{"parts": [{"species": "Mn", "name": "manganese atom", "spins": {"Mn": "sextet", "Mn⁺": "septet"}, "in_ωB97M-V_eV": {"adiabatic ionisation energy": 7.56}, "notes": ["The lowest form found of Mn⁻ doesn't hold its electron in ωB97M-V."]}, {"species": "F", "name": "fluorine atom", "spins": {"F": "doublet", "F⁺": "triplet", "F⁻": "singlet"}, "in_ωB97M-V_eV": {"adiabatic ionisation energy": 17.43, "adiabatic electron affinity": 3.34}}], "thresholds": [{"bond dissociation energy at 0 K": "MnF → Mn + F", "eV": {"ωB97M-V": 4.4, "PBE0-D3(BJ)": 4.74, "r²SCAN-D4": 5.17, "B2GP-PLYP-D3(BJ)": 4.5, "CCSD(T)": 4.62}, "agreement": "They agree on its sign, and span 0.77 eV (17% of ωB97M-V's).", "of_which_eV": {"zero-point": -0.04, "spin–orbit": 0.0}}, {"dissociative ionisation": "e⁻ + MnF → Mn⁺ + F + 2 e⁻", "eV": {"ωB97M-V": 11.96, "PBE0-D3(BJ)": 11.86, "r²SCAN-D4": 12.13, "B2GP-PLYP-D3(BJ)": 11.86, "CCSD(T)": 12.02}, "agreement": "They agree on its sign, and span 0.27 eV (2% of ωB97M-V's).", "of_which_eV": {"zero-point": -0.04, "spin–orbit": 0.0}, "dissociation_energy_of_MnF⁺_into_these_in_ωB97M-V_eV": 4.04}, {"dissociative ionisation": "e⁻ + MnF → Mn + F⁺ + 2 e⁻", "eV": {"ωB97M-V": 21.83, "PBE0-D3(BJ)": 22.17, "r²SCAN-D4": 22.69, "B2GP-PLYP-D3(BJ)": 21.87, "CCSD(T)": 21.94}, "agreement": "They agree on its sign, and span 0.86 eV (4% of ωB97M-V's).", "of_which_eV": {"zero-point": -0.04, "spin–orbit": 0.0}, "dissociation_energy_of_MnF⁺_into_these_in_ωB97M-V_eV": 13.91}, {"dissociative attachment": "e⁻ + MnF → Mn + F⁻", "eV": {"ωB97M-V": 1.07, "PBE0-D3(BJ)": 1.52, "r²SCAN-D4": 1.88, "B2GP-PLYP-D3(BJ)": 1.15, "CCSD(T)": 1.27}, "agreement": "They agree on its sign, and span 0.81 eV (76% of ωB97M-V's).", "of_which_eV": {"zero-point": -0.04, "spin–orbit": 0.0}, "dissociation_energy_of_MnF⁻_into_these_in_ωB97M-V_eV": 2.4}, {"ion pair": "e⁻ + MnF → Mn⁺ + F⁻ + e⁻", "eV": {"ωB97M-V": 8.63, "PBE0-D3(BJ)": 8.64, "r²SCAN-D4": 8.84, "B2GP-PLYP-D3(BJ)": 8.51, "CCSD(T)": 8.67}, "agreement": "They agree on its sign, and span 0.33 eV (4% of ωB97M-V's).", "of_which_eV": {"zero-point": -0.04, "spin–orbit": 0.0}}]}], "notes": ["In ωB97M-V the lowest dissociative ionisation here is e⁻ + MnF → Mn⁺ + F + 2 e⁻, at 11.96 eV. It's the lowest in the other methods too."]}, "structures": [{"species": "MnF", "spin": "septet", "⟨S²⟩_in_ωB97M-V": 12.0, "spins_relaxed": ["quintet", "septet"], "electronic_energies_of_other_low_spins_over_this_one_eV": {"quintet": {"ωB97M-V": 0.23, "PBE0-D3(BJ)": 0.67, "r²SCAN-D4": 0.83, "B2GP-PLYP-D3(BJ)": 0.5, "note": "This is a mixture of spins (⟨S²⟩ is 6.77 in ωB97M-V), so the pure quintet's gap may differ much."}}, "in_ωB97X-D3(BJ)": {"parts": [{"part": "Mn", "count": 1, "Hirshfeld_charge_e": 0.38, "Hirshfeld_spin": 5.84}, {"part": "F", "count": 1, "distances_Å": {"Mn–F": 1.837}, "Hirshfeld_charge_e": -0.38, "Hirshfeld_spin": 0.16}], "zero_point_energy_eV": 0.038, "harmonic_wavenumbers_cm⁻¹": "614", "atoms_Å": "Mn 0.000 0.000 0.000; F 0.528 0.508 1.684"}}, {"species": "MnF⁺", "spin": "sextet", "⟨S²⟩_in_ωB97M-V": 8.76, "spins_relaxed": ["doublet", "quartet", "sextet"], "starts_relaxed": {"by DFT": 6}, "in_ωB97X-D3(BJ)": {"parts": [{"part": "Mn", "count": 1, "Hirshfeld_charge_e": 1.22, "Hirshfeld_spin": 4.8}, {"part": "F", "count": 1, "distances_Å": {"Mn–F": 1.738}, "Hirshfeld_charge_e": -0.22, "Hirshfeld_spin": 0.2}], "zero_point_energy_eV": 0.046, "harmonic_wavenumbers_cm⁻¹": "749", "atoms_Å": "Mn 0.000 0.000 0.000; F 0.487 0.456 1.605"}}, {"species": "MnF⁻", "spin": "sextet", "⟨S²⟩_in_ωB97M-V": 8.77, "spins_relaxed": ["doublet", "quartet", "sextet"], "starts_relaxed": {"by DFT": 6}, "in_ωB97X-D3(BJ)": {"parts": [{"part": "Mn", "count": 1, "Hirshfeld_charge_e": -0.54, "Hirshfeld_spin": 4.9}, {"part": "F", "count": 1, "distances_Å": {"Mn–F": 1.908}, "Hirshfeld_charge_e": -0.46, "Hirshfeld_spin": 0.1}], "zero_point_energy_eV": 0.03, "harmonic_wavenumbers_cm⁻¹": "484", "atoms_Å": "Mn 0.000 0.000 0.000; F 0.535 0.501 1.762"}}], "run_times": ["ωB97X-D3(BJ) relaxations of a neutral species, with its vibrations, and its single points in four functionals and with spin–orbit coupling, and its ions at that structure, its Hartree–Fock orbitals and its dipole in small fields, in PySCF, 3 runs (1 to 2 atoms): 14 to 158 s each on 4 vCPUs (AMD EPYC).", "CCSD(T) in a quadruple-zeta basis, in PySCF, 3 runs (2 atoms): 39 to 130 s each on 8 vCPUs (AMD EPYC).", "ωB97X-D3(BJ) relaxations of a cation, with its vibrations, and its single points in four functionals and with spin–orbit coupling, in PySCF, 3 runs (1 to 2 atoms): 10 to 121 s each on 4 vCPUs (AMD EPYC).", "ωB97X-D3(BJ) relaxations of an anion, with its vibrations, and its single points in four functionals and with spin–orbit coupling, in PySCF, 2 runs (1 to 2 atoms): 13 to 100 s each on 4 vCPUs (AMD EPYC).", "CCSD(T) in a quadruple-zeta basis, in PySCF, 5 runs (1 atoms): 7 to 21 s each on 4 vCPUs (AMD EPYC).", "ωB97X-D3(BJ) relaxations of an anion, in PySCF (1 atoms): 44 s on 4 vCPUs (AMD EPYC)."]}